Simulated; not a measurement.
{"series": "cyclo[CH(SiI)CHCHCHCH]* → cyclo[CH(Si)CHCHCHCH]* + I*, on the clean faces of conductors", "what_changes": "the face", "about": "These values are gathered from the members' own records, and the series may have further members that aren't given here. A pair of members is compared in the methods that have both. The methods disagree on it if two put it in opposite orders, each by more than any stated margin, and it's otherwise too close to tell if one is within that margin. Signs are counted likewise. A percentage is null where the mean size is within the margin. Agreement between methods doesn't show that they're right.", "quantities": [{"quantity": "the reaction's energy, in eV", "methods_and_checks": ["Plane-wave PAW DFT. rev-vdW-DF2 made the structures and vibrations, from starts that learned potentials proposed, and r²SCAN+rVV10, optB88-vdW and RPBE are single points on those structures. optB88-vdW is close kin to rev-vdW-DF2, so their agreement shows little, and RPBE has no dispersion, so it binds large fragments too weakly. A star marks what is adsorbed. Each fragment is alone in its cell on a clean face, where a film that grows is crowded and rough. Energies are electronic, with no zero-point energy unless they say so. Against 9 binding energies of H, O and small molecules on Ru, Rh and Ir, derived from measurements, the mean absolute error was 0.33 eV (29% of the mean size) in rev-vdW-DF2, 0.49 (43%) in r²SCAN+rVV10, 0.33 (29%) in optB88-vdW and 0.29 (25%) in RPBE. In rev-vdW-DF2, all of them were too strong. RPBE's error is mostly that of NH₃ and two alkanes, which it binds too weakly or not at all. In rev-vdW-DF2, 7 differences between them of over 0.2 eV (0.61 on average) were 25% off, and 100% had the right sign. So rev-vdW-DF2 missed our pass mark (0.2 eV and 25%, with differences under 50% off and 85% right in sign). Trends between faces are barely tested. No measured case had a halogen, a precursor or a large ligand, or was on Mo or a compound."], "members": [{"member": "C49-TiSi₂(021)", "rev-vdW-DF2": -0.46, "r²SCAN+rVV10": -0.36, "optB88-vdW": -0.4, "RPBE": -0.56}, {"member": "C54-TiSi₂(111)", "rev-vdW-DF2": -0.18, "r²SCAN+rVV10": -0.15, "optB88-vdW": -0.07, "RPBE": 0.07}, {"member": "C54-TiSi₂(131)", "rev-vdW-DF2": -0.76, "r²SCAN+rVV10": -0.89, "optB88-vdW": -0.88, "RPBE": -1.18}, {"member": "CoSi(100)", "rev-vdW-DF2": 0.29, "r²SCAN+rVV10": 0.34}, {"member": "CoSi₂(110)", "rev-vdW-DF2": -0.22, "r²SCAN+rVV10": -0.3, "optB88-vdW": -0.18, "RPBE": -0.62}, {"member": "CoSi₂(111)", "rev-vdW-DF2": -0.36, "r²SCAN+rVV10": -0.56, "optB88-vdW": -0.22, "RPBE": -0.79}, {"member": "CsCl-type RuSi(110)", "rev-vdW-DF2": 0.04, "r²SCAN+rVV10": 0.08, "optB88-vdW": 0.12, "RPBE": 0.3}, {"member": "HfSi(210)", "rev-vdW-DF2": 0.23, "r²SCAN+rVV10": 0.27, "RPBE": 0.15}, {"member": "IrSi(011)", "rev-vdW-DF2": 0.22, "r²SCAN+rVV10": 0.41, "optB88-vdW": 0.01, "RPBE": -0.24}, {"member": "MnP-type RhSi(011)", "rev-vdW-DF2": 0.35, "r²SCAN+rVV10": 0.44, "optB88-vdW": 0.33, "RPBE": 0.19}, {"member": "Mo₃Si(110)", "rev-vdW-DF2": 0.1, "r²SCAN+rVV10": 0.1, "optB88-vdW": 0.0, "RPBE": -0.36}, {"member": "Mo₅Si₃(110)", "note": "cyclo[CH(SiI)CHCHCHCH]* is 0.15 eV higher in rev-vdW-DF2 in the lowest pose found with no bond past the usual limit.", "rev-vdW-DF2": -0.47, "r²SCAN+rVV10": -0.38, "optB88-vdW": -0.65, "RPBE": -0.83}, {"member": "NbSi₂(10-12)", "rev-vdW-DF2": -0.79, "r²SCAN+rVV10": -0.83, "optB88-vdW": -0.74, "RPBE": -0.81}, {"member": "NiSi(010)", "rev-vdW-DF2": -0.1, "r²SCAN+rVV10": -0.14, "optB88-vdW": -0.01, "RPBE": 0.08}, {"member": "NiSi(111)", "r²SCAN+rVV10": -0.77, "optB88-vdW": -0.66, "RPBE": -0.74}, {"member": "NiSi₂(111)", "rev-vdW-DF2": -0.02, "r²SCAN+rVV10": -0.06, "optB88-vdW": -0.04, "RPBE": -0.07}, {"member": "PtSi(011)", "r²SCAN+rVV10": -0.25, "optB88-vdW": -0.11, "RPBE": -0.36}, {"member": "ScSi(010)", "rev-vdW-DF2": -1.72, "r²SCAN+rVV10": -1.88, "optB88-vdW": -1.75, "RPBE": -1.34}, {"member": "TaSi₂(10-12)", "note": "I* moves an atom of the slab by 1.39 Å, so it doesn't simply lie on the face as that was cut.", "r²SCAN+rVV10": -0.68, "optB88-vdW": -0.67, "RPBE": -0.54}, {"member": "TiSi(210)", "rev-vdW-DF2": 0.2, "r²SCAN+rVV10": 0.24, "optB88-vdW": 0.29, "RPBE": 0.23}, {"member": "Ti₅Si₃(0001)", "note": "cyclo[CH(SiI)CHCHCHCH]* has no spin in r²SCAN+rVV10, which would make the slab a stronger magnet. Its energy includes rev-vdW-DF2's change with spin less the clean slab's, of -0.04 eV. cyclo[CH(SiI)CHCHCHCH]* had the program's warning on its electronic state: changed order, unconfirmed state. I* has no spin in r²SCAN+rVV10, which would make the slab a stronger magnet. Its energy includes rev-vdW-DF2's change with spin less the clean slab's, of -0.03 eV. I* had the program's warning on its electronic state: unconfirmed state. cyclo[CH(Si)CHCHCHCH]* has no spin in r²SCAN+rVV10, which would make the slab a stronger magnet. Its energy includes rev-vdW-DF2's change with spin less the clean slab's, of -0.02 eV. cyclo[CH(Si)CHCHCHCH]* had the program's warning on its electronic state: unconfirmed state.", "rev-vdW-DF2": -1.12, "r²SCAN+rVV10": -1.18, "optB88-vdW": -1.18, "RPBE": -1.05}, {"member": "ZrSi₂(021)", "rev-vdW-DF2": -0.92, "r²SCAN+rVV10": -0.92, "optB88-vdW": -0.88, "RPBE": -1.08}, {"member": "hexagonal MoSi₂(10-11)", "note": "I* moves an atom of the slab by 0.85 Å, so it doesn't simply lie on the face as that was cut.", "rev-vdW-DF2": -0.53, "r²SCAN+rVV10": -0.65, "optB88-vdW": -0.48, "RPBE": -0.48}, {"member": "tetragonal MoSi₂(110)", "rev-vdW-DF2": 0.3, "r²SCAN+rVV10": 0.24, "optB88-vdW": 0.17, "RPBE": -0.18}, {"member": "tetragonal MoSi₂(112)", "rev-vdW-DF2": -0.06, "r²SCAN+rVV10": -0.01, "optB88-vdW": 0.01, "RPBE": -0.25}, {"member": "δ-Ni₂Si(100)", "rev-vdW-DF2": -0.89, "r²SCAN+rVV10": -1.03, "optB88-vdW": -0.86, "RPBE": -0.91}]}, {"quantity": "the barrier, as the rise from the reactants to the highest of them, the top and the products, in eV", "methods_and_checks": ["Plane-wave PAW DFT. rev-vdW-DF2 made the structures and vibrations, from starts that learned potentials proposed, and r²SCAN+rVV10, optB88-vdW and RPBE are single points on those structures. optB88-vdW is close kin to rev-vdW-DF2, so their agreement shows little, and RPBE has no dispersion, so it binds large fragments too weakly. A star marks what is adsorbed. Each fragment is alone in its cell on a clean face, where a film that grows is crowded and rough. Energies are electronic, with no zero-point energy unless they say so. Against 15 barriers of small molecules on Ru, Rh, Ir and NiAl, derived from measurements (three are those of functionals that match molecular beams, one of them RPBE), the mean absolute error was 0.41 eV (46% of the mean size) in rev-vdW-DF2, 0.50 (55%) in r²SCAN+rVV10, 0.35 (39%) in optB88-vdW and 0.16 (18%) in RPBE. On average rev-vdW-DF2 put the 7 from the gas 0.56 eV (77%) too low, the 5 splittings on the surface 0.29 eV (31%) too low and the 3 recombinations 0.28 eV (22%) too high. In rev-vdW-DF2, 29 differences between them of over 0.2 eV (0.87 on average) were 58% off, and 86% had the right sign. So rev-vdW-DF2 missed our pass mark (0.2 eV and 25%, with differences under 50% off and 85% right in sign). RPBE met it. Trends between faces are barely tested. No measured case had a halogen, a precursor or a large ligand, or was on Mo or a silicide."], "members": [{"member": "C49-TiSi₂(021)", "rev-vdW-DF2": 0.34, "r²SCAN+rVV10": 0.49, "optB88-vdW": 0.42, "RPBE": 0.53}, {"member": "C54-TiSi₂(111)", "note": "On the lowest proposed path DFT found no saddle, and its start relaxed straight to the products.", "r²SCAN+rVV10": 0.25, "optB88-vdW": 0.33, "RPBE": 0.65}, {"member": "C54-TiSi₂(131)", "rev-vdW-DF2": 0.33, "r²SCAN+rVV10": 0.4, "optB88-vdW": 0.31, "RPBE": 0.36}, {"member": "CoSi(100)", "rev-vdW-DF2": 0.82, "r²SCAN+rVV10": 0.86, "RPBE": 0.51}, {"member": "CoSi₂(110)", "rev-vdW-DF2": 0.16, "r²SCAN+rVV10": 0.28, "optB88-vdW": 0.16, "RPBE": 0.0}, {"member": "CoSi₂(111)", "rev-vdW-DF2": 0.33, "r²SCAN+rVV10": 0.37, "optB88-vdW": 0.35, "RPBE": 0.19}, {"member": "CsCl-type RuSi(110)", "rev-vdW-DF2": 0.37, "r²SCAN+rVV10": 0.46, "optB88-vdW": 0.43, "RPBE": 0.72}, {"member": "HfSi(210)", "rev-vdW-DF2": 0.24, "r²SCAN+rVV10": 0.28}, {"member": "IrSi(011)", "rev-vdW-DF2": 0.61, "r²SCAN+rVV10": 0.95, "optB88-vdW": 0.38, "RPBE": 0.35}, {"member": "MnP-type RhSi(011)", "note": "On a rigid slab the saddle has no imaginary mode, so its lowest one is left out of the rates.", "rev-vdW-DF2": 0.46, "r²SCAN+rVV10": 0.5, "RPBE": 0.44}, {"member": "Mo₃Si(110)", "rev-vdW-DF2": 0.33, "r²SCAN+rVV10": 0.41, "optB88-vdW": 0.19, "RPBE": 0.0}, {"member": "Mo₅Si₃(110)", "note": "cyclo[CH(SiI)CHCHCHCH]* is 0.15 eV higher in rev-vdW-DF2 in the lowest pose found with no bond past the usual limit. ", "r²SCAN+rVV10": 0.78, "optB88-vdW": 0.44, "RPBE": 0.24}, {"member": "NbSi₂(10-12)", "rev-vdW-DF2": 0.47, "r²SCAN+rVV10": 0.53, "optB88-vdW": 0.37, "RPBE": 0.19}, {"member": "NiSi(010)", "note": "On a rigid slab the saddle has no imaginary mode, so its lowest one is left out of the rates.", "r²SCAN+rVV10": 0.39, "optB88-vdW": 0.34, "RPBE": 0.47}, {"member": "NiSi(111)", "note": "The top moves an atom of the slab by 1.04 Å, so it doesn't simply lie on the face as that was cut.", "rev-vdW-DF2": 0.22, "r²SCAN+rVV10": 0.13, "optB88-vdW": 0.27, "RPBE": 0.31}, {"member": "NiSi₂(111)", "rev-vdW-DF2": 0.16, "r²SCAN+rVV10": 0.2, "optB88-vdW": 0.15, "RPBE": 0.17}, {"member": "PtSi(011)", "note": "On a rigid slab the saddle has no imaginary mode, so its lowest one is left out of the rates.", "r²SCAN+rVV10": 0.49, "optB88-vdW": 0.52, "RPBE": 0.46}, {"member": "ScSi(010)", "rev-vdW-DF2": 0.08, "r²SCAN+rVV10": 0.06, "optB88-vdW": 0.06, "RPBE": 0.23}, {"member": "TaSi₂(10-12)", "note": "The I–Si distance is already 3.23 Å in the minimum before this saddle, which is past what counts as a bond. I* moves an atom of the slab by 1.39 Å, so it doesn't simply lie on the face as that was cut. ", "rev-vdW-DF2": 0.1, "r²SCAN+rVV10": 0.06, "optB88-vdW": 0.12, "RPBE": 0.28}, {"member": "TiSi(210)", "r²SCAN+rVV10": 0.86, "optB88-vdW": 0.84, "RPBE": 1.16}, {"member": "Ti₅Si₃(0001)", "note": "On the lowest proposed path DFT found no saddle, and its start relaxed straight to the products. cyclo[CH(SiI)CHCHCHCH]* has no spin in r²SCAN+rVV10, which would make the slab a stronger magnet. Its energy includes rev-vdW-DF2's change with spin less the clean slab's, of -0.04 eV. cyclo[CH(SiI)CHCHCHCH]* had the program's warning on its electronic state: changed order, unconfirmed state. I* has no spin in r²SCAN+rVV10, which would make the slab a stronger magnet. Its energy includes rev-vdW-DF2's change with spin less the clean slab's, of -0.03 eV. I* had the program's warning on its electronic state: unconfirmed state. cyclo[CH(Si)CHCHCHCH]* has no spin in r²SCAN+rVV10, which would make the slab a stronger magnet. Its energy includes rev-vdW-DF2's change with spin less the clean slab's, of -0.02 eV. cyclo[CH(Si)CHCHCHCH]* had the program's warning on its electronic state: unconfirmed state. The top has no spin in r²SCAN+rVV10, which would make the slab a stronger magnet. Its energy includes rev-vdW-DF2's change with spin less the clean slab's, of -0.02 eV. The top had the program's warning on its electronic state: changed order, unconfirmed state.", "rev-vdW-DF2": 0.0, "r²SCAN+rVV10": 0.0, "optB88-vdW": 0.0, "RPBE": 0.0}, {"member": "ZrSi₂(021)", "rev-vdW-DF2": 0.22, "r²SCAN+rVV10": 0.36, "optB88-vdW": 0.18, "RPBE": 0.05}, {"member": "hexagonal MoSi₂(10-11)", "note": "I* moves an atom of the slab by 0.85 Å, so it doesn't simply lie on the face as that was cut.", "rev-vdW-DF2": 0.48, "r²SCAN+rVV10": 0.6, "optB88-vdW": 0.48, "RPBE": 0.46}, {"member": "tetragonal MoSi₂(110)", "note": "On the lowest proposed path DFT found no saddle, and its start relaxed straight to the products.", "rev-vdW-DF2": 0.32, "r²SCAN+rVV10": 0.33, "RPBE": 0.01}, {"member": "tetragonal MoSi₂(112)", "note": "The saddle's mode hardly changes the reacting I–Si distance, so it's mainly another motion, such as a turn, a slide or an approach to the slab. ", "rev-vdW-DF2": 0.56, "r²SCAN+rVV10": 0.69, "optB88-vdW": 0.59, "RPBE": 0.57}, {"member": "δ-Ni₂Si(100)", "rev-vdW-DF2": 0.14, "r²SCAN+rVV10": 0.2, "optB88-vdW": 0.12, "RPBE": 0.13}]}]}